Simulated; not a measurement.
{"formula": "Eu5Nb4O15", "space_group": "P-3m1", "property": "Mössbauer parameters", "of": {"nucleus": "151Eu"}, "method": {"name": "r²SCAN", "program": "dft", "known_error": "In our tests its isomer shifts missed 26 measured ones by 1.3 mm/s on average, of a range of 14."}, "notes": ["The parameters are for atoms at rest. Velocities are for the γ ray of 21.54 keV. The coupling is eQVzz, for the ground level's tabulated quadrupole moment Q of +903 mb (Stone, IAEA, INDC(NDS)-0833, 2021). A site's number counts its element's sites in the structure's order.", "The isomer shift is against EuF₃, from the density at the nucleus by a straight line that is fitted to the measured shifts of 26 sites. It spreads the shifts of Eu(II) about half as widely again as they are measured. For Eu(III) it has held only in oxides and a fluoride. Beside Cl and Br, r²SCAN left that ion partly divalent, and its shift 4 mm/s too low. We haven't compared this nucleus's calculated couplings with measured ones.", "Spin–orbit coupling is left out, which can move the gradients at and beside Eu. In our tests it moved some heavy elements' by next to nothing, and Bi's in Bi₂Se₃ by over half.", "The gradients are those of the magnetic state, whose order, uneven filling of the orbitals or slight distortion can give a site a gradient or an asymmetry that the structure's symmetry forbids.", "In a metal, Eu that is really trivalent or of intermediate valence can come out too nearly divalent, with a shift that is several mm/s too low.", "The remaining notes are on the crystal's structure and ground state.", "r²SCAN can make the volume of a compound of divalent Eu 5% too small.", "r²SCAN can choose the wrong magnetic order in a metal."], "caution": "The crystal's structure or ground state is in some doubt; see the notes after the results.", "values": {"sites": {"Eu1": {"isomer_shift_mm_per_s": -13.0, "quadrupole_coupling_mm_per_s": -7.3, "Vzz_1e21_V_per_m2": -5.81, "asymmetry": 0, "Vzz_axis": "along c"}, "Eu2": {"isomer_shift_mm_per_s": -12.1, "quadrupole_coupling_mm_per_s": -8.27, "Vzz_1e21_V_per_m2": -6.58, "asymmetry": 0, "Vzz_axis": "along c"}, "Eu3": {"isomer_shift_mm_per_s": -12.3, "quadrupole_coupling_mm_per_s": -4.65, "Vzz_1e21_V_per_m2": -3.7, "asymmetry": 0, "Vzz_axis": "along c"}}, "mean_isomer_shift_mm_per_s": -12.4}, "structure": {"cell": {"a": 5.639, "c": 11.418}, "sites": [["Eu", "1a", 0, 0, 0], ["Eu", "2d", "1/3", "2/3", 0.2238], ["Eu", "2d", "1/3", "2/3", 0.5614], ["Nb", "2c", 0, 0, 0.32], ["Nb", "2d", "1/3", "2/3", 0.8954], ["O", "3e", 0.5, 0, 0], ["O", "6i", 0.1641, 0.8359, 0.8037], ["O", "6i", 0.1709, 0.8291, 0.3942]], "relaxed_in": "r²SCAN", "starting_structure": "a calculated one from the Materials Project"}, "ground_state": {"method": "r²SCAN", "program": "dft", "energy_above_hull_meV_per_atom": 16, "magnetic_order": "ferrimagnetic", "kind_of_order_is_decided_in_this_method": false}, "notes_on_the_results": {"notes": ["No hyperfine field is given, since in our tests at Eu and Gd its contact part was 3 to 8 times the whole measured field.", "The remaining notes are on the crystal's structure and ground state.", "The magnetic order is undecided, since the lowest states are too close to rank with confidence.", "r²SCAN puts europium's filled 4f states too high, which often closes a gap, and then makes its magnetic order unreliable. In that functional the crystal's electrons nearly fill whole bands, so the real one may well be a semiconductor."]}, "run_times": {"this_property": ["r²SCAN single point with electric field gradients, 2 runs (24 atoms, spin-polarised): 76 s (375 k-points) and 96 s (726 k-points) on 16 vCPUs (AMD EPYC)."]}}